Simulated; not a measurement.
{"reaction": "[Cr(H₂O)₆]³⁺ + C₂H₇NO ⇌ [Cr(C₂H₈NO)(OH)(H₂O)₄]³⁺ + H₂O", "what": "Binding of C₂H₇NO, to give Cr(III) with 1 × ethanolamine, at a net charge of +3", "ligand": {"name": "ethanolamine", "as_a_neutral_molecule": "C₂H₇NO", "SMILES_without_its_movable_protons,_and_with_its_donors_numbered": "[NH2:1]CC[O-:2]"}, "about": "An equilibrium in water at 25 °C and infinite dilution, of the sort that decides what wet etches, cleans and polishes dissolve and keep in solution. A complex here has one central atom, and is given in its lowest form found, with whatever number of bound waters that has. Ions and ligands are crossed to fill series, so many of these species would really precipitate, polymerise or react further, or form too slowly to be seen, and none of that is considered.", "series": ["Binding of C₂H₇NO, to give M(III) with 1 × ethanolamine, at a net charge of +3", "Binding of L, with a charge of 0, to give Cr(III) with 1 × L, at a net charge of +3", "Binding of C₂H₇NO, to give Cr(III) with n × ethanolamine, at a net charge of +3"], "method": {"solvent": "There are two models of the water, both inside a continuum. The fuller one gives each solute 12 explicit outer waters, beyond any that are bound to its centre. The other has no outer waters. The continuum has no hydrogen bonds, and hydrates small or highly charged ions too weakly, so without outer waters a reaction that neutralises charge is often too favourable by many powers of ten.", "structures": "The learned potential OrbMol-v2, with a cheap continuum and corrections from DFT, searched the number of bound waters, the donors, the protons' places, the shape and the conformation. The lowest forms were then relaxed in B3LYP-D4 by PySCF, in C-PCM water with SMD's radii, with def2-SVP on H to F, def2-TZVP on heavier atoms (less the main groups' f functions), and diffuse functions on N, chalcogens and halogens. They were ranked by their free energy in ωB97M-V, the main method, less 8 kJ/mol for each bound water, which is our estimate of its gain from outer waters. The lowest was given outer waters, as were any close second and any likely form with one or two more bound waters, which may last only among outer ones. The lowest of those was then taken, by that method and the potential's vibrations, or by DFT's own where those were in doubt. It's used in every method. The model with no outer waters uses the form from which that cluster was begun, which needn't be its own lowest. Except under its clusters, a species is described below as it is with no outer waters.", "outer_waters": "The learned potential searched about 250 arrangements of the outer waters on that form, and B3LYP-D4 relaxed the whole of the likeliest cluster in which the solute keeps its protons and ligands. Its vibrations are from one-sided differences of DFT's forces, less the potential's estimate of their anharmonic error. A solute X has the chemical potential of X(H₂O)₁₂, less that of (H₂O)₁₂ at a twelfth of the liquid's concentration. One minimum so stands for the liquid's many arrangements. Bound waters may come off as it relaxes, which leaves more than 12 outer ones, and those further ones are subtracted at water's own chemical potential. The solute's conformation isn't searched again among the waters, so it may keep an inner hydrogen bond that they would really open. A free ligand, or an ion with only water's ligands, usually has the mean of two or three independent searches. Any CCSD(T) value with outer waters is ωB97M-V's, plus what CCSD(T) changes in the reaction without them, in which each proton is for this counted as H₃O⁺ less H₂O. There is none if a species has another form among the waters.", "free_energies": "All methods share the terms for nuclear motion: a rigid rotor with B3LYP-D4's unscaled harmonic vibrations, from differences of its forces, with Grimme's free-rotor entropy for modes under about 100 cm⁻¹. Small imaginary wavenumbers, which waters' nearly free turns often give, count as real. The terms include the spin's multiplicity and the symmetry number, which for a complex and its clusters is that of its donors on the nearest ideal polyhedron, halved if it's chiral and its ligand isn't. A linear complex has the whole molecule's, if that is larger. Other forms, conformers and orbital degeneracy aren't counted. Solutes are at 1 mol/L, and water is the pure liquid.", "energies": "Final energies are single points by PySCF, in the def2-TZVPD basis with density fitting, in SMD's continuum of water at 25 °C, with SMD18's radii for Br and I and at least 2 Å for each metal. Elements past Kr have def2's scalar-relativistic core potentials, and there is no other relativity, no spin–orbit coupling and no counterpoise correction. The second continuum is C-PCM, with 1.2 times the van der Waals radii (1.32 Å for H, and at least 2.4 Å for metals) and no surface tensions. The values in a vacuum are on the same structures. There most ions with two or more negative charges don't bind their last electrons, which only the basis holds in. Open shells are unrestricted. Several fillings of the centre's open shell were tried where its levels lie close.", "water": "With outer waters, a water molecule's chemical potential is the step from (H₂O)₁₂ to (H₂O)₁₃, by the means of about 16 searches of each. Without them, it's that of one molecule in the continuum, at 55.34 mol/L.", "properties": "Charges, spins and Wiberg's bond orders are of ωB97M-V's orbitals in SMD, in intrinsic atomic orbitals that are built on the free atoms' Hartree–Fock orbitals. The frontier levels are that calculation's too, where the lowest empty one is often a diffuse state, and the dipole is about the centre of mass.", "tests": "Of 464 species that were searched again with twice the starts, 13 came out over 14 kJ/mol lower with outer waters, which is 2.5 powers of ten in a constant, and 13 as much higher. The largest fall was 25 kJ/mol. Of 925 searches of outer waters on ions that had several, 1 ended over 25 kJ/mol above their middle one, or the lower of two. Such a stray is left out, but wouldn't be noticed in a complex with a ligand, which nearly always has only one. In 189 reactions with no outer waters, ωB97M-V/def2-QZVPPD was 2.9 kJ/mol from the main method on average (4.2% of their free energies' mean size). In 189 reactions with no outer waters, ωB97M-V by Psi4 was 0.9 kJ/mol from the main method on average (1.3% of their free energies' mean size).", "runs": "The runs below include those on rival forms, whose warnings needn't apply to the forms that are used."}, "results": [{"model": "with 12 outer waters", "equation": "[Cr(H₂O)₆]³⁺ + C₂H₇NO ⇌ [Cr(C₂H₈NO)(OH)(H₂O)₄]³⁺ + H₂O", "known_error": "Against 553 binding constants that were measured, or follow from measured constants, ωB97M-V's values with 12 outer waters were 2.5 powers of ten off on average (50% of their mean size), with a mean error of +1.8. The other methods' average misses were: PBE0-D3(BJ) 3.3, r²SCAN-D4 2.9, CCSD(T) 2.5 (on 131). Between like-charged cases that differ only in the ion or the ligand, the 2741 changes were off by 67% of their measured mean size, and 92% of the 1754 of a power of ten or more had the right sign. Within one oxidation state, the 2708 changes were off by 67% of their measured mean size, and 92% of the 1736 of a power of ten or more had the right sign. The check of ωB97M-V, whose marks were 2 powers of ten, 50% and 85%, was missed. For the 172 with a ligand that we class, like this one, as binding by two donors, the mean error was +2.3, with a standard deviation of 1.8. For the 16 with this ion, the mean error was +0.8, with a standard deviation of 3.0. Too few have this case's charges or this ligand to give an error for those.", "scatter": "Independent searches of one solute's outer waters scatter by about 6 kJ/mol, which here is a standard deviation of about 1.3 in the value.", "log₁₀ K of binding": {"ωB97M-V": 3.8, "PBE0-D3(BJ)": 2.9, "r²SCAN-D4": 2.9}, "agreement": "The 3 methods agree in sign, and span 0.9, or 24% of ωB97M-V's value. They share the structures and the model of the water, whose errors aren't in that spread."}, {"model": "with no outer waters", "equation": "[Cr(H₂O)₆]³⁺ + C₂H₇NO ⇌ [Cr(C₂H₈NO)(OH)(H₂O)₄]³⁺ + H₂O", "known_error": "Against 553 binding constants that were measured, or follow from measured constants, ωB97M-V's values with no outer waters were 9.3 powers of ten off on average (185% of their mean size), with a mean error of +9.3. The other methods' average misses were: PBE0-D3(BJ) 10.0, r²SCAN-D4 10.1, LC-ωPBE-D3(BJ) 10.4, CCSD(T) 9.1 (on 188). Between like-charged cases that differ only in the ion or the ligand, the 2741 changes were off by 121% of their measured mean size, and 93% of the 1754 of a power of ten or more had the right sign. Within one oxidation state, the 2708 changes were off by 120% of their measured mean size, and 93% of the 1736 of a power of ten or more had the right sign. The check of ωB97M-V, whose marks were 2 powers of ten, 50% and 85%, was missed. For the 172 with a ligand that we class, like this one, as binding by two donors, the mean error was +9.8, with a standard deviation of 4.6. For the 16 with this ion, the mean error was +14.1, with a standard deviation of 9.2. Too few have this case's charges or this ligand to give an error for those.", "log₁₀ K of binding": {"ωB97M-V": 10.2, "PBE0-D3(BJ)": 11.5, "r²SCAN-D4": 11.7, "LC-ωPBE-D3(BJ)": 11.6}, "agreement": "The 4 methods agree in sign, and span 1.5, or 15% of ωB97M-V's value. They share the structures and the model of the water, whose errors aren't in that spread.", "in_another_continuum": {"ωB97M-V in C-PCM": 15.6}}], "free_energy's_parts_kJ_per_mol": {"ωB97M-V energy in a vacuum": -289.4, "ωB97M-V SMD solvation": 212.9, "B3LYP-D4 nuclear motion, with spin and symmetry": 18.0, "total with no outer waters": -58.5, "ωB97M-V change to the model with outer waters": 36.6, "total with 12 outer waters": -21.9}, "species": [{"species": "[Cr(H₂O)₆]³⁺", "spin": "quartet", "spins_tried": ["quartet"], "ωB97M-V_⟨S²⟩": 3.763, "coordination_number": 6, "shape": "octahedral", "bonds_to_the_centre": [{"donor": "H₂O", "B3LYP-D4_lengths_Å": [1.988, 1.991, 1.991, 1.993, 1.995, 1.996], "ωB97M-V_bond_orders": [0.37, 0.37, 0.37, 0.37, 0.36, 0.36]}], "ωB97M-V_charges_e": {"Cr": 1.64, "H₂O, on average": 0.23}, "ωB97M-V_spin_on_the_centre": 2.94, "most_positive_proton": {"on": "O", "ωB97M-V_charge_e": 0.457, "B3LYP-D4_bond_length_Å": 0.974}, "ωB97M-V_levels_eV": {"highest filled": -12.449, "lowest empty": -0.584}, "ωB97M-V_dipole_D": 4.31, "ωB97M-V_SMD_solvation_energy_kJ_per_mol": -1988.0, "B3LYP-D4_zero_point_energy_kJ_per_mol": 400.4, "symmetry_number": 24, "searched": {"relaxations by the learned potential": 264, "constitutions ranked by DFT": 5, "forms that DFT began to relax": 3}, "its_clusters_with_outer_waters": [{"hydrogen_bonds_given_to_the_outer_waters": 12, "hydrogen_bonds_taken_from_them": 3, "ωB97M-V_charge_on_them_e": 1.01, "B3LYP-D4_bonds_to_the_centre_Å": {"H₂O": [1.98, 1.987, 1.99, 2.017, 2.017, 2.024]}, "ωB97M-V_chemical_potential_less_that_with_no_outer_waters_kJ_per_mol": -96.3}, {"hydrogen_bonds_given_to_the_outer_waters": 12, "hydrogen_bonds_taken_from_them": 2, "ωB97M-V_charge_on_them_e": 1.02, "B3LYP-D4_bonds_to_the_centre_Å": {"H₂O": [1.986, 1.995, 1.997, 2.0, 2.007, 2.009]}, "ωB97M-V_chemical_potential_less_that_with_no_outer_waters_kJ_per_mol": -104.4}, {"hydrogen_bonds_given_to_the_outer_waters": 12, "hydrogen_bonds_taken_from_them": 2, "ωB97M-V_charge_on_them_e": 1.03, "B3LYP-D4_bonds_to_the_centre_Å": {"H₂O": [1.986, 1.988, 1.999, 2.001, 2.006, 2.012]}, "ωB97M-V_chemical_potential_less_that_with_no_outer_waters_kJ_per_mol": -103.5}]}, {"species": "C₂H₇NO", "spin": "singlet", "the_ligands'_movable_protons_are_on": {"alcohol O": 1}, "most_positive_proton": {"on": "O", "ωB97M-V_charge_e": 0.397, "B3LYP-D4_bond_length_Å": 0.97}, "ωB97M-V_most_negative_donor's_charge_e": -0.72, "ωB97M-V_levels_eV": {"highest filled": -9.259, "lowest empty": 1.244}, "ωB97M-V_dipole_D": 1.69, "ωB97M-V_SMD_solvation_energy_kJ_per_mol": -39.8, "B3LYP-D4_zero_point_energy_kJ_per_mol": 255.5, "symmetry_number": 1, "searched": {"relaxations by the learned potential": 132, "constitutions ranked by DFT": 2, "forms that DFT began to relax": 4}, "its_clusters_with_outer_waters": [{"hydrogen_bonds_given_to_the_outer_waters": 1, "hydrogen_bonds_taken_from_them": 3, "ωB97M-V_charge_on_them_e": -0.17, "ωB97M-V_chemical_potential_less_that_with_no_outer_waters_kJ_per_mol": 5.1}, {"hydrogen_bonds_given_to_the_outer_waters": 2, "hydrogen_bonds_taken_from_them": 3, "ωB97M-V_charge_on_them_e": -0.16, "ωB97M-V_chemical_potential_less_that_with_no_outer_waters_kJ_per_mol": 7.3}, {"hydrogen_bonds_given_to_the_outer_waters": 1, "hydrogen_bonds_taken_from_them": 2, "ωB97M-V_charge_on_them_e": -0.12, "ωB97M-V_chemical_potential_less_that_with_no_outer_waters_kJ_per_mol": 11.8}]}, {"species": "[Cr(C₂H₈NO)(OH)(H₂O)₄]³⁺", "spin": "quartet", "spins_tried": ["quartet"], "ωB97M-V_⟨S²⟩": 3.766, "coordination_number": 6, "shape": "octahedral", "opposite_each_other": ["H₂O and H₂O", "H₂O and OH", "H₂O and alcohol OH of C₂H₈NO"], "bonds_to_the_centre": [{"donor": "alcohol OH of C₂H₈NO", "B3LYP-D4_lengths_Å": [2.013], "ωB97M-V_bond_orders": [0.34]}, {"donor": "OH", "B3LYP-D4_lengths_Å": [1.867], "ωB97M-V_bond_orders": [0.65]}, {"donor": "H₂O", "B3LYP-D4_lengths_Å": [2.014, 2.019, 2.024, 2.067], "ωB97M-V_bond_orders": [0.34, 0.34, 0.33, 0.27]}], "ωB97M-V_charges_e": {"Cr": 1.58, "C₂H₈NO": 1.11, "H₂O, on average": 0.2, "OH": -0.47}, "ωB97M-V_spin_on_the_centre": 2.91, "the_ligands'_movable_protons_are_on": {"amine N": 1, "alcohol O, bound to the centre": 1}, "most_positive_proton": {"on": "O", "ωB97M-V_charge_e": 0.45, "B3LYP-D4_bond_length_Å": 0.974}, "ωB97M-V_levels_eV": {"highest filled": -10.709, "lowest empty": -0.069}, "ωB97M-V_dipole_D": 5.24, "ωB97M-V_SMD_solvation_energy_kJ_per_mol": -1784.1, "B3LYP-D4_zero_point_energy_kJ_per_mol": 601.4, "symmetry_number": 1, "searched": {"relaxations by the learned potential": 352, "constitutions ranked by DFT": 20, "forms that DFT began to relax": 9}, "other_forms": [{"form": "[Cr(C₂H₇NO)(H₂O)₅]³⁺", "spin": "quartet", "shape": "octahedral", "donors": {"alcohol O of C₂H₇NO": 1, "H₂O": 5}, "the_ligands'_movable_protons_are_on": {"amine N": 1}, "free_energy_above_it_with_no_outer_waters_kJ_per_mol": {"ωB97M-V": -2.2, "PBE0-D3(BJ)": -0.1, "r²SCAN-D4": -4.2, "LC-ωPBE-D3(BJ)": -0.6}}, {"form": "[Cr(C₂H₇NO)(H₂O)₄]³⁺", "spin": "quartet", "shape": "octahedral", "donors": {"amine N of C₂H₇NO": 1, "alcohol OH of C₂H₇NO": 1, "H₂O": 4}, "the_ligands'_movable_protons_are_on": {"alcohol O, bound to the centre": 1}, "free_energy_above_it_with_no_outer_waters_kJ_per_mol": {"ωB97M-V": -0.5, "PBE0-D3(BJ)": 1.7, "r²SCAN-D4": 7.1, "LC-ωPBE-D3(BJ)": -3.8}}], "B3LYP-D4_harmonic_wavenumbers_cm⁻¹": "43i 16i 72 107 117 123 138 157 172 179 183 192 205 216 235 243 285 295 341 359 365 386 399 421 430 434 458 490 500 503 522 596 675 719 731 744 820 835 887 962 1001 1077 1132 1152 1269 1337 1382 1403 1423 1443 1443 1530 1576 1588 1588 1591 1592 1632 2786 3100 3103 3164 3171 3452 3513 3711 3713 3717 3730 3736 3776 3782 3788 3793 3803", "B3LYP-D4_atoms_Å": "Cr 0.000 0.000 0.000; N -0.832 3.200 1.879; C 0.576 3.484 1.473; C 0.863 3.052 0.047; O 1.166 1.639 -0.061; H -0.939 3.221 2.901; H -1.475 3.903 1.494; H 0.744 4.565 1.571; H 1.244 2.963 2.172; H 0.014 3.242 -0.622; H 1.739 3.595 -0.329; O 0.574 -0.359 1.907; O -1.506 0.916 0.616; O -0.465 0.308 -1.940; O 1.648 -1.098 -0.593; O -1.038 -1.725 -0.057; H 2.088 1.471 0.200; H 1.085 0.351 2.337; H -0.137 -0.594 2.528; H -2.137 1.152 -0.083; H -1.155 2.256 1.509; H -0.729 -0.471 -2.461; H 0.185 0.796 -2.475; H 2.343 -1.266 0.066; H 2.101 -0.830 -1.411; H -0.534 -2.552 0.040; H -1.813 -1.791 0.527", "forms_compared_with_outer_waters": {"about": "Each is from its own search, and as DFT left it. Their free energies are by ωB97M-V and B3LYP-D4's vibrations, since the learned potential's were in doubt here.", "forms": [{"form": "[Cr(C₂H₈NO)(OH)(H₂O)₄]³⁺", "spin": "quartet", "shape": "octahedral", "donors": {"alcohol OH of C₂H₈NO": 1, "H₂O": 4, "OH": 1}, "the_ligands'_movable_protons_are_on": {"amine N": 1, "alcohol O, bound to the centre": 1}, "free_energy_kJ_per_mol": 0}, {"form": "[Cr(C₂H₇NO)(H₂O)₅]³⁺", "spin": "quartet", "shape": "octahedral", "donors": {"alcohol O of C₂H₇NO": 1, "H₂O": 5}, "the_ligands'_movable_protons_are_on": {"amine N": 1}, "free_energy_kJ_per_mol": 4}]}, "its_clusters_with_outer_waters": [{"hydrogen_bonds_given_to_the_outer_waters": 10, "hydrogen_bonds_taken_from_them": 1, "ωB97M-V_charge_on_them_e": 0.77, "B3LYP-D4_bonds_to_the_centre_Å": {"alcohol OH of C₂H₈NO": [2.004], "OH": [1.91], "H₂O": [2.003, 2.013, 2.02, 2.05]}, "ωB97M-V_chemical_potential_less_that_with_no_outer_waters_kJ_per_mol": -65.8}], "the_first_cluster's_B3LYP-D4_atoms_Å": "Cr 0.000 0.000 0.000; N -0.657 2.713 2.345; C 0.434 3.511 1.712; C 0.795 2.974 0.338; O 1.156 1.592 0.382; H -0.275 2.003 2.979; H -1.300 3.316 2.903; H 0.087 4.548 1.607; H 1.300 3.498 2.386; H -0.051 3.074 -0.353; H 1.642 3.550 -0.062; O 0.095 -0.611 1.923; O -1.585 0.978 0.423; O -0.122 0.476 -1.942; O 1.727 -1.045 -0.356; O -1.017 -1.678 -0.451; H 2.142 1.466 0.591; H 0.740 -0.120 2.514; H -0.788 -0.579 2.361; H -2.101 1.244 -0.361; H -1.206 2.185 1.620; H -1.044 0.742 -2.197; H 0.516 1.164 -2.302; H 2.255 -1.230 0.462; H 2.360 -0.587 -0.968; H -0.517 -2.498 -0.313; H -1.951 -1.829 -0.076; O -2.347 4.451 3.817; H -3.295 4.310 3.666; H -2.243 4.383 4.780; O 0.272 1.579 5.495; H -0.647 1.286 5.382; H 0.222 2.548 5.465; O 1.689 2.107 -2.937; H 2.460 1.609 -2.570; H 1.724 2.979 -2.515; O -4.670 -0.689 -1.657; H -4.846 -1.331 -2.364; H -5.529 -0.272 -1.483; O 1.848 0.573 3.508; H 1.330 0.935 4.270; H 2.257 1.342 3.081; O 3.682 1.303 0.842; H 3.961 1.962 1.526; H 3.747 0.418 1.264; O 3.521 0.462 -1.751; H 3.837 0.879 -0.917; H 4.304 0.094 -2.187; O 4.300 3.138 2.761; H 4.392 2.735 3.639; H 3.571 3.771 2.859; O -2.592 -0.313 2.478; H -2.391 0.297 1.711; H -3.008 0.232 3.163; O 3.285 -1.232 1.876; H 3.879 -1.954 2.133; H 2.854 -0.917 2.694; O -3.415 -2.033 0.459; H -3.383 -1.471 1.264; H -3.954 -1.538 -0.199; O -2.702 1.174 -2.197; H -3.036 1.877 -2.774; H -3.432 0.517 -2.106"}], "run_times": ["a search by a learned potential (OrbMol-v2, with a cheap continuum), with single points by B3LYP-D4 in C-PCM water in PySCF, 3 runs (3 to 19 atoms): 18 to 192 s each on 8 vCPUs (AMD EPYC).", "relaxation of the likeliest forms by B3LYP-D4 in C-PCM water, in PySCF (19 atoms): 407 s on 8 vCPUs (AMD EPYC).", "a search by a learned potential (OrbMol-v2, with a cheap continuum), with single points and forces by B3LYP-D4 in C-PCM water in PySCF, 3 runs (19 to 30 atoms): 285 to 811 s each on 8 vCPUs (AMD EPYC).", "relaxation of the likeliest forms by B3LYP-D4 in C-PCM water, in PySCF, 2 runs (3 to 11 atoms): 17 to 141 s each on 4 vCPUs (AMD EPYC, Intel Xeon).", "vibrations by B3LYP-D4 in C-PCM water, in PySCF, 2 runs (3 to 11 atoms): 5 to 93 s each on 4 vCPUs (AMD EPYC).", "def2-TZVPD single points in PySCF, in four functionals in SMD water, and in ωB97M-V also in C-PCM and a vacuum, 11 runs (3 to 27 atoms): 11 to 1,796 s each on 4 vCPUs (AMD EPYC, Intel Xeon).", "vibrations by B3LYP-D4 in C-PCM water, in PySCF, 4 runs (19 to 27 atoms): 349 to 1,088 s each on 16 vCPUs (AMD EPYC, Intel Xeon).", "a search of outer waters by a learned potential (OrbMol-v2, with a cheap continuum), 8 runs (47 to 63 atoms): 605 to 1,854 s each on 32 vCPUs (AMD EPYC, Intel Xeon).", "relaxation with outer waters by B3LYP-D4 in C-PCM water, in PySCF, 6 runs (47 to 55 atoms): 538 to 1,339 s each on 16 vCPUs (AMD EPYC, Intel Xeon).", "def2-TZVPD single points in PySCF, in three functionals in SMD water, 6 runs (47 to 55 atoms): 525 to 2,023 s each on 16 vCPUs (AMD EPYC, Intel Xeon).", "vibrations with outer waters by B3LYP-D4 in C-PCM water, in PySCF, 22 runs (47 to 63 atoms): 1,372 to 2,833 s each on 32 vCPUs (AMD EPYC, Intel Xeon).", "relaxation of the likeliest forms by B3LYP-D4 in C-PCM water, in PySCF (27 atoms): 1,101 s on 16 vCPUs (AMD EPYC).", "relaxation with outer waters by B3LYP-D4 in C-PCM water, in PySCF, 2 runs (63 atoms): 1,698 to 1,943 s each on 32 vCPUs (AMD EPYC, Intel Xeon).", "def2-TZVPD single points in PySCF, in three functionals in SMD water, 2 runs (63 atoms): 1,311 to 1,466 s each on 32 vCPUs (AMD EPYC)."]}